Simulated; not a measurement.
{"material": "amorphous Sc₀.₉Ga₀.₁O₁.₅ on GaN", "family": "amorphous insulators on GaN and silicon carbide", "design": {"channel": "GaN", "host": "Sc", "guest": "Ga", "share": 0.1, "nitrogen": 0}, "what": "one cell of amorphous Sc₀.₉Ga₀.₁O₁.₅", "formula": "Ga4Sc38O63", "method": "Quenched from the melt with the learned potential PET-MAD, which also gave the vibrations, and relaxed with its cell in r²SCAN (our DFT code). The gap with vibrations is from one snapshot, so its difference from the gap at rest is noisy. A gap is at Γ. It passes over one filled level for every 20 anions, and up to as many empty ones that are spread over fewer than ten atoms. Our DFT code is version 0.2.0, and VASP is version 6.6.1, in our patched build r10. PET-MAD gives forces in two ways, as the gradient of its energy and by a quicker direct prediction, which needn't agree with it. This cell was quenched with the gradient, and the glasses in the method's own check against measurements with the direct forces. The optical permittivity is from r²SCAN in VASP.", "check_against_measurements": {"summary": "Barriers for holes were compared with 18 photoemission values from three groups, mostly of simple oxides on GaN. A change of insulator within one group's values was 0.63 eV off, against 1.03 eV for predicting no change, but among the metal oxides alone it was hardly better than predicting no change. Barriers for electrons failed the same check (1.6 eV off, no better than no change), and oxynitrides, the interface's own dipole and the other properties are unchecked.", "properties": {"barrier for holes": {"bar": "missed, with an error in a change of 0.63 eV, where 0.5 was allowed and predicting no change gives 1.03", "least_change_taken_as_resolved": "0.65 eV"}}, "failed": {"barrier for electrons": "an error in a change of 1.63 eV, against a bar of 0.50 and 1.60 for predicting no change"}}, "known_limit": "Against 12 measured cases on GaN and SiC, ten of this method's conduction edges were within about 0.8 eV, as often high as low. MgO's was about 3 eV too low, and that of an oxide of Al and Ti 1.5 eV too high. So a change in the barrier for electrons between insulators was no better than predicting none.", "caveats": ["By our own rule, a cell is partly crystallised if its cations' strongest Bragg peak is over half a perfect crystal's. Glassy ones have 0.15 to 0.4 of it, and some lie between.", "The hybrid's gaps of these glasses can miss those of real films by about 2 eV either way. Silica's is 9.9 eV against a measured 8.9 (Afanas'ev and Stesmans, 2000), and MgO's barriers on GaN are 2.3 eV for holes and 0.1 for electrons, against a measured 1.2 and 2.8 (Supardan and colleagues, 2019)."], "quench_ps": 13.8, "partly_crystallised": false, "density_g_cm3": 3.925, "optical_permittivity_zz": 4.218, "gap_ev": {"r2scan": 4.339, "hse06": 5.443, "dielectric_dependent_pbe0": 6.069, "dielectric_dependent_pbe0_with_vibrations": 5.664}, "cations": {"Ga": {"anions_around": 4.25, "median_bond_angstrom": 1.874}, "Sc": {"anions_around": 5.974, "median_bond_angstrom": 2.116}}, "largest_force_left_ev_angstrom": 0.044, "structure_from_learned_potential": {"lattice_angstrom": [[10.828, 0.0, 0.0], [0.0, 10.828, 0.0], [0.0, 0.0, 10.828]], "sites_fractional": [["Sc", 0.0749, 0.7145, 0.7278], ["O", 0.1769, 0.6624, 0.135], ["O", 0.9364, 0.623, 0.0291], ["Sc", 0.4169, 0.7738, 0.3804], ["Sc", 0.8899, 0.2295, 0.061], ["O", 0.6707, 0.2145, 0.797], ["O", 0.7558, 0.7515, 0.8651], ["Sc", 0.5015, 0.0132, 0.5403], ["O", 0.7186, 0.3289, 0.3458], ["O", 0.9991, 0.8409, 0.8482], ["O", 0.2656, 0.3186, 0.6309], ["O", 0.4871, 0.3849, 0.1006], ["O", 0.7914, 0.8193, 0.3002], ["O", 0.2492, 0.6374, 0.3834], ["Sc", 0.0696, 0.0115, 0.7849], ["Ga", 0.6594, 0.2534, 0.6294], ["Sc", 0.5614, 0.5783, 0.1151], ["O", 0.7627, 0.7776, 0.5664], ["Sc", 0.3607, 0.2624, 0.7771], ["Sc", 0.3303, 0.4878, 0.2805], ["O", 0.186, 0.0398, 0.9133], ["Sc", 0.8187, 0.1833, 0.4149], ["Sc", 0.3343, 0.2759, 0.0514], ["Sc", 0.8684, 0.1978, 0.7819], ["O", 0.5178, 0.096, 0.1939], ["O", 0.2246, 0.3878, 0.408], ["O", 0.7658, 0.0814, 0.2578], ["Sc", 0.6, 0.2549, 0.2167], ["O", 0.4275, 0.6618, 0.0036], ["O", 0.8694, 0.0113, 0.7322], ["O", 0.427, 0.9006, 0.8868], ["O", 0.6612, 0.5191, 0.9696], ["Sc", 0.8312, 0.9225, 0.9105], ["Sc", 0.8143, 0.5796, 0.8808], ["O", 0.2276, 0.289, 0.9012], ["Sc", 0.8131, 0.703, 0.1569], ["O", 0.0317, 0.6649, 0.548], ["O", 0.05, 0.1907, 0.7142], ["O", 0.0554, 0.4248, 0.6192], ["Sc", 0.1781, 0.5424, 0.5357], ["Ga", 0.5905, 0.7685, 0.6176], ["O", 0.4429, 0.4341, 0.8208], ["Ga", 0.1224, 0.7092, 0.2905], ["Sc", 0.3203, 0.5821, 0.8678], ["Sc", 0.3284, 0.822, 0.0387], ["Sc", 0.599, 0.3448, 0.9414], ["O", 0.7186, 0.5472, 0.2301], ["Sc", 0.1283, 0.9575, 0.4703], ["O", 0.6417, 0.7555, 0.1047], ["O", 0.5399, 0.3616, 0.581], ["Sc", 0.0874, 0.379, 0.8099], ["Sc", 0.3833, 0.292, 0.485], ["Sc", 0.876, 0.4834, 0.6208], ["Sc", 0.5505, 0.5206, 0.6908], ["O", 0.2766, 0.8997, 0.3826], ["O", 0.2542, 0.1485, 0.1642], ["O", 0.4704, 0.3777, 0.343], ["O", 0.223, 0.7547, 0.8824], ["O", 0.4173, 0.1289, 0.4247], ["O", 0.6152, 0.9327, 0.6868], ["O", 0.4623, 0.2006, 0.9318], ["O", 0.9176, 0.0211, 0.4597], ["O", 0.9749, 0.3671, 0.1625], ["O", 0.4776, 0.6107, 0.2841], ["O", 0.8056, 0.5401, 0.4603], ["O", 0.5031, 0.6949, 0.7613], ["O", 0.9607, 0.5752, 0.7681], ["O", 0.1593, 0.1339, 0.4198], ["Sc", 0.5848, 0.783, 0.9225], ["O", 0.6737, 0.114, 0.5267], ["O", 0.5514, 0.6209, 0.5265], ["Sc", 0.7815, 0.9604, 0.5865], ["Sc", 0.6112, 0.5042, 0.391], ["O", 0.1671, 0.8943, 0.1153], ["O", 0.9274, 0.3407, 0.8968], ["Sc", 0.3593, 0.0332, 0.2757], ["O", 0.8272, 0.29, 0.6077], ["O", 0.906, 0.8661, 0.0865], ["O", 0.4385, 0.1151, 0.689], ["O", 0.7241, 0.4961, 0.7286], ["O", 0.0348, 0.8392, 0.3543], ["O", 0.972, 0.6099, 0.2826], ["O", 0.9194, 0.0952, 0.9379], ["Sc", 0.079, 0.5061, 0.0853], ["Sc", 0.8695, 0.4458, 0.3035], ["O", 0.2507, 0.6295, 0.6847], ["O", 0.9722, 0.3001, 0.3952], ["Sc", 0.0589, 0.7768, 0.0121], ["O", 0.6566, 0.9616, 0.9586], ["Sc", 0.5437, 0.0535, 0.8417], ["O", 0.1622, 0.902, 0.6555], ["Sc", 0.8835, 0.7152, 0.4367], ["Sc", 0.6167, 0.9323, 0.214], ["Sc", 0.9094, 0.9622, 0.2594], ["Ga", 0.1362, 0.0548, 0.0711], ["O", 0.0125, 0.1182, 0.1738], ["O", 0.4251, 0.8357, 0.5718], ["O", 0.7115, 0.2679, 0.068], ["O", 0.4254, 0.8697, 0.1895], ["Sc", 0.3348, 0.8267, 0.7347], ["O", 0.2217, 0.3947, 0.1595], ["O", 0.1594, 0.5135, 0.9195], ["Sc", 0.1154, 0.2615, 0.2699], ["Sc", 0.0977, 0.26, 0.5465], ["O", 0.5555, 0.9045, 0.3866]]}, "structure_after_r2scan": {"lattice_angstrom": [[10.807, -0.007, -0.207], [-0.007, 10.549, -0.23], [-0.207, -0.23, 11.124]], "sites_fractional": [["Sc", 0.0916, 0.7128, 0.7361], ["O", 0.1616, 0.626, 0.1506], ["O", 0.9249, 0.6005, 0.0395], ["Sc", 0.4138, 0.7584, 0.4015], ["Sc", 0.8555, 0.188, 0.1099], ["O", 0.6779, 0.2224, 0.8026], ["O", 0.7793, 0.745, 0.8758], ["Sc", 0.5069, 0.0158, 0.5408], ["O", 0.7042, 0.3289, 0.346], ["O", 0.0292, 0.8468, 0.8658], ["O", 0.2489, 0.3042, 0.615], ["O", 0.4657, 0.3942, 0.0934], ["O", 0.7921, 0.819, 0.3037], ["O", 0.2498, 0.6332, 0.3886], ["Sc", 0.0802, 0.027, 0.7984], ["Ga", 0.6662, 0.2647, 0.6402], ["Sc", 0.5516, 0.5873, 0.1119], ["O", 0.7659, 0.7866, 0.5679], ["Sc", 0.3687, 0.2723, 0.7508], ["Sc", 0.314, 0.4867, 0.2577], ["O", 0.1946, 0.0957, 0.9372], ["Sc", 0.8028, 0.1788, 0.4144], ["Sc", 0.3084, 0.2577, 0.0214], ["Sc", 0.8783, 0.2164, 0.8126], ["O", 0.5338, 0.0986, 0.2176], ["O", 0.2132, 0.3895, 0.3823], ["O", 0.7845, 0.0791, 0.249], ["Sc", 0.5741, 0.2742, 0.213], ["O", 0.4293, 0.6655, 0.9925], ["O", 0.8875, 0.0163, 0.7528], ["O", 0.4522, 0.9145, 0.8912], ["O", 0.6612, 0.528, 0.97], ["Sc", 0.854, 0.9182, 0.9192], ["Sc", 0.821, 0.5596, 0.8806], ["O", 0.2446, 0.3566, 0.8769], ["Sc", 0.8134, 0.693, 0.1594], ["O", 0.0428, 0.6815, 0.5513], ["O", 0.0488, 0.2064, 0.7327], ["O", 0.0374, 0.4188, 0.5901], ["Sc", 0.1648, 0.5325, 0.5242], ["Ga", 0.6011, 0.7725, 0.6228], ["O", 0.4552, 0.443, 0.814], ["Ga", 0.1153, 0.692, 0.2955], ["Sc", 0.3155, 0.5733, 0.8652], ["Sc", 0.3482, 0.8354, 0.0153], ["Sc", 0.5864, 0.3525, 0.9444], ["O", 0.7078, 0.5423, 0.2263], ["Sc", 0.1441, 0.9558, 0.4738], ["O", 0.647, 0.7598, 0.1047], ["O", 0.5113, 0.3322, 0.6024], ["Sc", 0.094, 0.4171, 0.7764], ["Sc", 0.3599, 0.2918, 0.4707], ["Sc", 0.8641, 0.4833, 0.6124], ["Sc", 0.5464, 0.5201, 0.6835], ["O", 0.2841, 0.8942, 0.3801], ["O", 0.2646, 0.1404, 0.1747], ["O", 0.4581, 0.3826, 0.3405], ["O", 0.2628, 0.7652, 0.836], ["O", 0.4128, 0.1246, 0.4331], ["O", 0.6265, 0.9446, 0.6904], ["O", 0.4543, 0.2062, 0.9159], ["O", 0.922, 0.0333, 0.4786], ["O", 0.9563, 0.3476, 0.1639], ["O", 0.4691, 0.6156, 0.2756], ["O", 0.7962, 0.545, 0.4576], ["O", 0.5426, 0.6961, 0.7581], ["O", 0.9543, 0.5797, 0.7517], ["O", 0.1551, 0.1351, 0.4243], ["Sc", 0.6063, 0.7811, 0.9216], ["O", 0.6733, 0.1156, 0.5342], ["O", 0.5433, 0.6208, 0.5203], ["Sc", 0.7939, 0.9738, 0.6042], ["Sc", 0.6043, 0.5138, 0.3785], ["O", 0.1818, 0.8766, 0.0878], ["O", 0.9481, 0.3812, 0.8932], ["Sc", 0.3725, 0.0238, 0.2767], ["O", 0.8341, 0.2836, 0.6102], ["O", 0.9192, 0.8506, 0.0965], ["O", 0.4162, 0.0801, 0.7011], ["O", 0.7179, 0.4737, 0.7218], ["O", 0.0423, 0.8374, 0.3571], ["O", 0.9584, 0.6067, 0.2978], ["O", 0.919, 0.1122, 0.9588], ["Sc", 0.0568, 0.4619, 0.0515], ["Sc", 0.8597, 0.4393, 0.3017], ["O", 0.2214, 0.5632, 0.6945], ["O", 0.9557, 0.2882, 0.3878], ["Sc", 0.0645, 0.7398, 0.0179], ["O", 0.6807, 0.966, 0.9536], ["Sc", 0.5636, 0.0595, 0.8436], ["O", 0.1681, 0.933, 0.6615], ["Sc", 0.8855, 0.7203, 0.4425], ["Sc", 0.6199, 0.923, 0.2253], ["Sc", 0.9226, 0.9494, 0.2629], ["Ga", 0.1436, 0.0435, 0.0829], ["O", 0.0216, 0.0943, 0.1851], ["O", 0.4302, 0.8353, 0.5798], ["O", 0.6926, 0.2695, 0.0727], ["O", 0.4373, 0.8802, 0.1681], ["Sc", 0.3486, 0.8916, 0.7326], ["O", 0.2032, 0.3719, 0.1378], ["O", 0.1338, 0.5753, 0.9169], ["Sc", 0.1106, 0.2555, 0.2725], ["Sc", 0.057, 0.2345, 0.5492], ["O", 0.5459, 0.8995, 0.3876]]}, "run_times": ["r²SCAN and HSE06 on the channel's crystal in our DFT code (4 atoms): 11 s on 16 vCPUs (Intel Xeon).", "melt and quench of the insulator on the channel with PET-MAD, 10 runs (292 atoms): 1,080 to 1,748 s each on 16 vCPUs (AMD EPYC).", "r²SCAN relaxation of the stack in our DFT code, 10 runs (382 atoms): 403 to 910 s each on 16 vCPUs (AMD EPYC, Intel Xeon).", "melt, quench and vibrations of the glass with PET-MAD, on its energy's gradient, 6 runs (105 atoms): 3,004 to 3,501 s each on 4 vCPUs (AMD EPYC).", "r²SCAN relaxation of the glass in our DFT code, 6 runs (105 atoms): 110 to 344 s each on 16 vCPUs (AMD EPYC, Intel Xeon).", "levels of the glass in our DFT code, once with HSE06 and twice with dielectric-dependent PBE0, 6 runs (105 atoms): 232 to 474 s each on 16 vCPUs (AMD EPYC, Intel Xeon)."]}